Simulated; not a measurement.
{"formula": "Ta4VW5", "space_group": "P4/mmm", "property": "orbital make-up of the electronic states", "method": {"name": "r²SCAN, with Löwdin's projections of the states", "program": "our DFT code", "known_error": "In our tests on 61 crystals, our DFT code and VASP agreed within 0.05 eV on a centre and 1 point on a share nine times in ten, but another choice of orbitals often changes a share by 10 to 60% of itself, and typically moves a centre by 0.1 eV, or by 0.3 for an early metal's d and 0.7 for a metal's p."}, "notes": ["Our DFT code projects the states on free atoms' orbitals, made orthogonal by Löwdin's method, and our own script averages over energy, so counts and shares are approximate.", "A shell's centre is the mean energy of the middle 80% of its filled states, over all its element's atoms, and its marks are the means around their 10% and 90% points. Its count includes its share of the bonds, so a formally empty shell has one too.", "Energies are from the Fermi level, and states are counted down to −17 eV. A shell may have gaps between its marks, so its centre is a mean and needn't be a level. Weight in a distant band can pull a mark far out, and the centre too.", "Densities of states are of both spins, and are converged to about 5%, except beside narrow peaks and in dips. Those at the Fermi level are averaged over about 0.1 eV, so beside a steep edge they take in its tail.", "The rest of the states lies in shells that aren't named, such as most elements' outer s, or in no orbital, as between the atoms. Most metals' empty p shells aren't projected on, so their neighbours' counts and shares take in part of that weight.", "These states are calculated without spin–orbit coupling, which would split Ta 5d and W 5d."], "structure": {"cell": {"a": 3.197, "c": 16.006}, "sites": [["Ta", "2g", 0, 0, 0.1953], ["Ta", "2g", 0, 0, 0.3983], ["V", "1a", 0, 0, 0], ["W", "1d", 0.5, 0.5, 0.5], ["W", "2h", 0.5, 0.5, 0.0929], ["W", "2h", 0.5, 0.5, 0.2963]], "relaxed_in": "r²SCAN", "starting_structure": "a calculated one from the Alexandria database"}, "values": {"filled_shells": {"Ta 5d": {"electrons_per_atom": 4.0, "centre_eV": -2.16, "lower_mark_eV": -4.4, "upper_mark_eV": -0.5}, "V 3d": {"electrons_per_atom": 3.9, "centre_eV": -1.48, "lower_mark_eV": -3.6, "upper_mark_eV": -0.3}, "W 5d": {"electrons_per_atom": 5.0, "centre_eV": -2.05, "lower_mark_eV": -4.2, "upper_mark_eV": -0.5}}, "states_at_the_fermi_level_per_eV_per_atom": 0.77, "mean_states_per_eV_per_atom_in_ranges_from_the_fermi_level": {"−1.5 to 0 eV": 1.31, "−0.3 to 0 eV": 0.96, "0 to 0.3 eV": 0.58, "0 to 1.5 eV": 0.4}, "shares_at_the_fermi_level_percent": {"W 5d": 48, "Ta 5d": 26, "V 3d": 12, "the rest": 14}, "states_at_the_fermi_level_per_eV_per_atom_of_its_element": {"Ta 5d": 0.49, "V 3d": 0.94, "W 5d": 0.75}}, "ground_state": {"method": "r²SCAN", "program": "our DFT code", "energy_above_hull_meV_per_atom": 50, "magnetic_order": "none"}, "notes_on_the_results": {"notes": ["Within 1.5 eV of the Fermi level the density of states, per eV and atom and averaged over about 0.1 eV, is highest (1.74) at −0.75 eV. It stays above half of that from −2.38 to −0.08 eV, which reaches beyond those 1.5 eV. Within 1.5 eV of the Fermi level it is lowest (0.31) at +0.85 eV."]}, "run_times": {"this_property": ["Our DFT code, r²SCAN single point with density of states (10 atoms, 363 k-points, 1,764-point k-mesh for the density of states): 16 s on 16 vCPUs (AMD EPYC)."]}}